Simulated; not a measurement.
{"formula": "Ti4NiZn", "space_group": "P4/mmm", "property": "optical response and colour of a metal", "method": {"name": "r²SCAN", "program": "dft", "known_error": "In our tests on 21 metals, its reflectance near 633 nm missed the measured one by 4 percentage points in the median, but by 19 to 28 in copper, TiN and AuAl₂, and in an earlier test by 38 in VN."}, "notes": ["The spectrum is that of independent particles, without local fields or spin–orbit coupling. The free electrons' damping isn't calculated, but taken as 0.1 eV. The transitions between bands are smeared by 0.1 eV, and their lifetimes, which would smooth peaks and dips, are left out.", "A reflectance is a flat surface's at normal incidence, and the colour is that of its mirror reflection in daylight. They and ε are means over polarisations. The film is free-standing and has that mean ε, and the sunlight is AM1.5G. The sphere is far smaller than the wavelength, and a value for a range is a mean over photon energy. The dip is the lowest clear local minimum from 390 to 750 nm, and its place is only rough.", "The lowest plasmon is taken as the first energy at which ε₁ rises through zero with an ε₂ under 2, or under 5 if that zero is sharp. The strongest peak of energy loss can lie far higher. Over 8 eV ε₁ often grazes zero, so the plasmon can be many eV wide, and another zero could have counted. Its energy hasn't been tested against measurement."], "structure": {"cell": {"a": 2.981, "c": 10.3}, "sites": [["Ti", "2g", 0, 0, 0.3284], ["Ti", "2h", 0.5, 0.5, 0.1495], ["Ni", "1a", 0, 0, 0], ["Zn", "1d", 0.5, 0.5, 0.5]], "relaxed_in": "r²SCAN", "starting_structure": "a calculated one from the Open Quantum Materials Database"}, "values": {"unscreened_plasma_energy_of_free_electrons_eV": 3.36, "least_unscreened_plasma_energy_over_polarisations_eV": 2.61, "polarisation_of_plasmon_and_onset": "across c", "lowest_plasmon_eV": 16.1, "interband_onset_eV": null, "reflectance_percent": {"450 nm": 48, "550 nm": 59, "633 nm": 58, "650 nm": 58}, "permittivity_at_633_nm": {"ε1": 0.9, "ε2": 27}, "dip_in_reflectance": {"wavelength_nm": 420, "reflectance_percent": 44}, "interband_ε2": {"0.5 eV": 53, "0.75 eV": 42, "1 eV": 39, "1.25 eV": 37, "1.5 eV": 31, "2 eV": 27, "3 eV": 13, "5 eV": 6.2}, "colour_CIELAB": {"L*": 81, "a*": -5, "b*": 9, "C*": 10}, "sunlight_absorbed_by_an_opaque_piece_percent": 41, "daylight_through_a_10_nm_film_percent": 18, "width_of_hyperbolic_range_eV": 0.0, "absorption_of_a_small_sphere_in_water_um2_per_um3": {"400 to 700 nm": 15, "700 to 1350 nm": 4.2}, "mean_interband_ε2_from_800_to_2500_nm": 39}, "ground_state": {"method": "r²SCAN", "program": "dft", "energy_above_hull_meV_per_atom": 0, "magnetic_order": "none"}, "notes_on_the_results": {"notes": ["The free electrons' plasma energy is 3.36 eV (3.7 across c and 2.6 along c). The plasmon is given for light polarised across c, where the crystal conducts best. That polarisation's ε₁ first rises through zero at 0.65 eV, but with an ε₂ of 43 that is too damped to count as a plasmon. The lowest zero that is sharp, or has little loss, is the plasmon at 16.10 eV. By axis, the lowest plasmons are: none under 8 eV (a zero at 0.65 eV is too damped) across c and 7.73 eV (a zero at 0.63 eV is too damped) along c.", "Up to 8 eV, the mean ε₂ of the transitions between bands has a local peak of 18 at 3.4 eV. For light polarised across c, the ε₂ of the transitions between bands is already over 1 at 0.3 eV, the lowest energy that is looked at, so no onset is given. A clear window, in which it stays under 1 just above the plasmon, is looked for only where the plasmon lies under 5 eV.", "At 633 nm, by axis, ε is 2.4 + 32i across c and −2.2 + 19i along c. Depending on the polarisation, it reflects 60% across c and 55% along c, a contrast of 5 points.", "Between 0.5 and 5 eV, a small sphere of it in water absorbs with its most prominent peak at 2.77 eV, where its cross-section for each volume is 23 μm² per μm³ and ε is 1.2 + 9.8i for the polarisation that absorbs most. By 5 eV that cross-section has risen further, to 85. The sphere's plasmon needs ε₁ near −3.5 and a small ε₂.", "From 1.21 eV to 2.01 eV, ε₁ is negative for one polarisation and positive for another, and that is the widest of several such stretches. But to count as hyperbolic it has to be larger in size than ε₂ in both, and no such range is 0.05 eV wide. Within that stretch it comes nearest at 1.76 eV, where ε is 7.2 + 28i across c and −8.0 + 22i along c."]}, "run_times": {"this_property": ["r²SCAN single point with independent-particle optics (6 atoms, 600 k-points, 54 empty bands): 14 min on 4 vCPUs (AMD EPYC)."]}}